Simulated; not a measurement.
{"formula": "Ca2Cu3ZnSi4", "space_group": "P-4m2", "property": "optical response and colour of a metal", "method": {"name": "r²SCAN", "program": "dft", "known_error": "In our tests on 21 metals, its reflectance near 633 nm missed the measured one by 4 percentage points in the median, but by 19 to 28 in copper, TiN and AuAl₂, and in an earlier test by 38 in VN."}, "notes": ["The spectrum is that of independent particles, without local fields or spin–orbit coupling. The free electrons' damping isn't calculated, but taken as 0.1 eV. The transitions between bands are smeared by 0.1 eV, and their lifetimes, which would smooth peaks and dips, are left out.", "A reflectance is a flat surface's at normal incidence, and the colour is that of its mirror reflection in daylight. They and ε are means over polarisations. The film is free-standing and has that mean ε, and the sunlight is AM1.5G. The sphere is far smaller than the wavelength, and a value for a range is a mean over photon energy. The dip is the lowest clear local minimum from 390 to 750 nm, and its place is only rough.", "r²SCAN puts the filled d bands of Cu too high, so any transitions from them begin too low, in a true metal by some tenths of an eV.", "The lowest plasmon is taken as the first energy at which ε₁ rises through zero with an ε₂ under 2, or under 5 if that zero is sharp. The strongest peak of energy loss can lie far higher. Over 8 eV ε₁ often grazes zero, so the plasmon can be many eV wide, and another zero could have counted. Its energy hasn't been tested against measurement."], "values": {"unscreened_plasma_energy_of_free_electrons_eV": 5.16, "least_unscreened_plasma_energy_over_polarisations_eV": 4.05, "polarisation_of_plasmon_and_onset": "across c", "lowest_plasmon_eV": 15.2, "interband_onset_eV": null, "reflectance_percent": {"450 nm": 42, "550 nm": 46, "633 nm": 44, "650 nm": 44}, "permittivity_at_633_nm": {"ε1": 2.4, "ε2": 13}, "dip_in_reflectance": {"wavelength_nm": 710, "reflectance_percent": 42}, "interband_ε2": {"0.5 eV": 37, "0.75 eV": 28, "1 eV": 19, "1.25 eV": 14, "1.5 eV": 11, "2 eV": 13, "3 eV": 14, "5 eV": 8.3}, "colour_CIELAB": {"L*": 73, "a*": -2, "b*": 3, "C*": 4}, "sunlight_absorbed_by_an_opaque_piece_percent": 43, "daylight_through_a_10_nm_film_percent": 32, "width_of_hyperbolic_range_eV": 0.0, "absorption_of_a_small_sphere_in_water_um2_per_um3": {"400 to 700 nm": 16, "700 to 1350 nm": 9.0}, "mean_interband_ε2_from_800_to_2500_nm": 21}, "structure": {"cell": {"a": 3.964, "c": 10.352}, "sites": [["Ca", "2g", 0, 0.5, 0.2507], ["Cu", "1a", 0, 0, 0], ["Cu", "2g", 0, 0.5, 0.6323], ["Zn", "1b", 0.5, 0.5, 0], ["Si", "1c", 0.5, 0.5, 0.5], ["Si", "1d", 0, 0, 0.5], ["Si", "2g", 0, 0.5, 0.8609]], "relaxed_in": "r²SCAN", "starting_structure": "a calculated one from the Alexandria database"}, "ground_state": {"method": "r²SCAN", "program": "dft", "energy_above_hull_meV_per_atom": 50, "magnetic_order": "none"}, "notes_on_the_results": {"notes": ["The free electrons' plasma energy is 5.16 eV (5.6 across c and 4.1 along c). The plasmon is given for light polarised across c, where the crystal conducts best. That polarisation's ε₁ first rises through zero at 1.94 eV, but with an ε₂ of 14 that is too damped to count as a plasmon. The lowest zero that is sharp, or has little loss, is the plasmon at 15.20 eV.", "Up to 8 eV, the mean ε₂ of the transitions between bands has a local peak of 14 at 3.2 eV. For light polarised across c, the ε₂ of the transitions between bands is already over 1 at 0.3 eV, the lowest energy that is looked at, so no onset is given. A clear window, in which it stays under 1 just above the plasmon, is looked for only where the plasmon lies under 5 eV.", "At 633 nm, by axis, ε is 0.11 + 15i across c and 6.9 + 9.4i along c. Depending on the polarisation, it reflects 48% across c and 35% along c, a contrast of 13 points.", "Between 0.5 and 5 eV, a small sphere of it in water absorbs with its most prominent peak at 1.64 eV, where its cross-section for each volume is 17 μm² per μm³ and ε is −3.9 + 10i for the polarisation that absorbs most. By 5 eV that cross-section has risen further, to 65. The sphere's plasmon needs ε₁ near −3.5 and a small ε₂.", "From 3.39 eV to 4.22 eV, ε₁ is negative for one polarisation and positive for another, and that is the widest of several such stretches. But to count as hyperbolic it has to be larger in size than ε₂ in both, and no such range is 0.05 eV wide. Within that stretch it comes nearest at 3.68 eV, where ε is −1.7 + 14i across c and 1.6 + 14i along c."]}, "run_times": {"this_property": ["r²SCAN single point with independent-particle optics (10 atoms, 384 k-points, 192-point k-mesh for the optics, 113 bands, k·p interpolation between the k-points): 79 s on 4 vCPUs (AMD EPYC)."]}}